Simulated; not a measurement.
{"formula": "Ag2PuO4", "space_group": "P2/m", "property": "effective masses", "method": {"name": "r²SCAN without spin–orbit coupling or phonons, as the bare bands' conductivity masses, averaged over each edge's carriers at 300 K", "program": "The DFT code and BoltzTraP2 26.3.1", "known_error": "We have no test on magnets or on bands as narrow as its electrons', whose masses depend strongly on the functional, and whose real carriers often hop as small polarons."}, "notes": ["A carrier's mass is the harmonic mean over directions.", "The distance to the next band is the least at one k-point, among the states within 0.1 eV of the edge.", "A density-of-states mass is that of one band with both spins which would hold as many carriers.", "The moments are held in their order, which a real crystal may have lost at 300 K. Another order, even of nearly the same energy, can halve or double a heavy mass.", "In reality an actinide's 5f bands are much changed by spin–orbit coupling and by correlation, which are left out, so the figures for any edge that is made of them are only a rough guide.", "Coordinates of k are in the reciprocal axes of the conventional cell.", "The remaining notes are on the crystal's structure and ground state.", "A partly filled 5f shell has several states in r²SCAN, and a calculation can end in one that is up to 0.1 eV per atom above the lowest, with another gap and another ranking of the magnetic orders. An order of the 5f electrons can distort a crystal far more here than it really does: in our tests it strained a cubic one by 3.5%.", "r²SCAN puts the filled 5f levels of plutonium too high and the empty ones too low, so the real gap may be much wider than r²SCAN's, as it was by 1.5 to 2 eV in our tests of three dioxides.", "r²SCAN can choose the wrong magnetic order, or give one to a crystal that really has none."], "caution": "Some of these results are doubtful; see the notes after them.", "structure": {"cell": {"a": 6.265, "b": 3.624, "c": 6.355, "beta": 116.74}, "sites": [["Ag", "1a", 0, 0, 0], ["Ag", "1g", 0.5, 0, 0.5], ["Pu", "1e", 0.5, 0.5, 0], ["O", "2m", 0.3724, 0, 0.1368], ["O", "2n", 0.2234, 0.5, 0.7441]], "relaxed_in": "r²SCAN", "starting_structure": "a calculated one from the Alexandria database"}, "values": {"electron_mass_mₑ": 6.9, "electron_masses_by_direction_mₑ": {"along b": 4.0, "at 5° from a": 6.6, "at 5° from the normal to the ab plane": 35}, "electron_density_of_states_mass_mₑ": 9.0, "effective_density_of_conduction_states_at_300_K_per_cm3": 6.8e+20, "conduction_bottom_at": "near k = (0.5, 0.3, 0)", "distance_to_the_next_conduction_band_of_its_spin_eV": 0.23, "distance_to_the_conduction_bottom_of_the_other_spin_eV": 0.52, "hole_mass_mₑ": 1.5, "hole_masses_by_direction_mₑ": {"at 20° from the normal to the bc plane": 1.1, "along b": 1.8, "at 20° from c": 1.8}, "hole_density_of_states_mass_mₑ": 0.97, "effective_density_of_valence_states_at_300_K_per_cm3": 2.4e+19, "valence_top_at": "zone-boundary point k = (0.5, 0.5, −0.5)", "distance_to_the_next_valence_band_of_its_spin_eV": 0.37, "distance_to_the_valence_top_of_the_other_spin_eV": 0.05}, "ground_state": {"method": "r²SCAN", "program": "dft", "energy_above_hull_meV_per_atom": 63, "magnetic_order": "ferromagnetic", "kind_of_order_is_decided_in_this_method": false}, "notes_on_the_results": {"notes": ["HSE06 puts the conduction bottom at zone-boundary point k = (0.5, 0.5, −0.5), so the electrons' masses may differ from these.", "The gap of these bands, 0.74 eV, is well under HSE06's, 1.83, so their edges may be other states than the real ones, or have other shapes.", "The remaining notes are on the crystal's structure and ground state.", "The crystal's relaxation began in space group Cmmm with 7 atoms in the primitive cell, and didn't keep that symmetry.", "The ground state's moments on plutonium are the spins alone, without the orbital moments that spin–orbit coupling brings. The real moments on plutonium, and their order, may be quite different, or they may vanish.", "The magnetic order is undecided, since the lowest states are too close to rank with confidence.", "The gap depends on the order: in r²SCAN and on the same k-points, another state, with opposed spins and no net moment, has a gap that is 0.06 eV wider."]}, "run_times": {"this_property": ["r²SCAN single point with band energies, 5 runs (7 atoms, 288 k-points, spin-polarised): from 15 s (bands at 163 k-points) to 43 s (bands at 320 k-points) on 16 vCPUs, summing to 1.9 min.", "r²SCAN single point with band energies (7 atoms, 288 k-points, bands at 1 k-point, spin-polarised): 59 s on 4 vCPUs (AMD EPYC).", "BoltzTraP2, band interpolation and Boltzmann transport (7 atoms, 6 bands, 539 irreducible k-points): 8 s on 4 vCPUs (Intel Xeon).", "Together these used 35 vCPU-minutes."]}}